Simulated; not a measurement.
{"formula": "TiPdGe", "space_group": "Pnma", "property": "band gap", "method": {"name": "HSE06, without phonons or spin–orbit coupling", "program": "dft", "known_error": "In our tests HSE06 closed several narrow gaps, of up to 0.3 eV, and an optical one of 0.75 eV. A zero can also be false where the real crystal has a lower symmetry."}, "caution": "The crystal's structure or ground state is in some doubt; see the notes after the results.", "values": {"band_gap_eV": 0.0}, "structure": {"cell": {"a": 6.395, "b": 3.844, "c": 7.551}, "sites": [["Ti", "4c", 0.0346, 0.25, 0.1832], ["Pd", "4c", 0.1431, 0.25, 0.5616], ["Ge", "4c", 0.2429, 0.25, 0.876]], "relaxed_in": "r²SCAN", "starting_structure": "a calculated one from the Materials Project"}, "ground_state": {"method": "r²SCAN", "program": "dft", "energy_above_hull_meV_per_atom": 0, "band_gap_eV": 0.0, "magnetic_order": "none"}, "notes_on_the_results": {"notes": ["The valence and conduction bands overlap, by at least 0.12 eV.", "The remaining notes are on the crystal's structure and ground state.", "The ground state's bands, in r²SCAN, touch or overlap only slightly, and that functional can close a real gap."]}, "run_times": {"this_property": ["HSE06 single point with band energies (12 atoms, 108 k-points, bands at 8 k-points): 3.9 min on 16 vCPUs (AMD EPYC)."]}}